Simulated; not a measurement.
{"formula": "NiCu2Ga8", "space_group": "C2/m", "property": "relaxed structure and formation energy", "method": {"name": "r²SCAN", "program": "dft", "known_error": "On alloys and other crystals with few anions or none in our tests, it missed measured formation enthalpies by 0.05 eV per atom and volumes by 1.5% on average. Its competing phases and elements may have used any of our builds. Put on one zero, their energies agreed within 0.13 meV per atom in nine of ten, but about one magnetic run in fifty ended in another state."}, "notes": ["A learned potential took the relaxation's first steps, and DFT finished it. No distortion of lower symmetry was looked for, except any that an order of spins or orbitals brings, so the crystal may be unstable against one.", "The hull is built from a list of measured and predicted phases of these elements, in the same method. Most of those were relaxed by a learned potential and then loosely by DFT, which in a few left the potential's cell as it was.", "In our tests the cohesive energies of 22 transition metals missed by 0.4 eV per atom on average, and a compound carries its elements' errors in proportion.", "The states at the Fermi level are averaged over about 0.1 eV.", "A label such as Ga1 counts that element's sites, in the structure's order.", "The formation energy is relative to ferromagnetic fcc Ni, fcc Cu and α-Ga.", "Our list of phases has no other structure of this formula, so none was compared."], "structure": {"cell": {"a": 17.371, "b": 3.88, "c": 5.223, "beta": 104.21}, "sites": [["Ni", "2a", 0, 0, 0], ["Cu", "4i", 0.3275, 0, 0.3126], ["Ga", "4i", 0.1002, 0, 0.4079], ["Ga", "4i", 0.1404, 0, 0.951], ["Ga", "4i", 0.2781, 0, 0.7298], ["Ga", "4i", 0.4734, 0, 0.2447]], "relaxed_in": "r²SCAN", "before_relaxation": {"source": "a calculated one from the Alexandria database", "space_group": "C2/m", "cell": {"a": 17.195, "b": 3.921, "c": 5.44, "beta": 102.11}, "sites": [["Ni", "2a", 0, 0, 0], ["Cu", "4i", 0.3297, 0, 0.3235], ["Ga", "4i", 0.0984, 0, 0.4005], ["Ga", "4i", 0.143, 0, 0.9497], ["Ga", "4i", 0.2769, 0, 0.7287], ["Ga", "4i", 0.4735, 0, 0.2443]]}}, "values": {"formation_energy_eV_per_atom": -0.045, "energy_above_hull_meV_per_atom": 112, "cohesive_energy_eV_per_atom": 3.24, "band_gap_eV": 0.0, "states_at_fermi_level_per_eV_per_atom": 0.35, "unenhanced_sommerfeld_coefficient_mJ_per_K2_per_mol_of_atoms": 0.82, "density_g_per_cm3": 7.24, "volume_Å3_per_atom": 15.51, "magnetic_order": "none", "dimensions_of_bonding": 3, "is_polar": false, "nearest_neighbours_Å": {"Ni–Ga": 2.4, "Cu–Ga": 2.52}, "neighbours": {"Ni": "8 Ga (2 at 2.40, 4 at 2.43 and 2 at 2.51 Å) [cube]", "Cu": "9 Ga at 2.52 to 2.95 Å", "Ga1": "1 Ni at 2.40 Å, 2 Cu at 2.56 Å and 9 Ga at 2.65 to 3.14 Å", "Ga2": "1 Ni at 2.51 Å, 2 Cu at 2.52 Å and 7 Ga at 2.65 to 2.90 Å", "Ga3": "4 Cu (1 at 2.53, 2 at 2.64 and 1 at 2.95 Å) and 8 Ga at 2.72 to 3.13 Å", "Ga4": "2 Ni at 2.43 Å, 8 Ga at 2.60 to 3.14 Å and 1 Cu at 2.64 Å"}, "shortest_distances_of_other_pairs_Å": {"Ni–Ni": 3.88, "Cu–Cu": 3.88}, "lowest_mixture_of_other_formulas": [{"formula": "CuGa2", "space_group": "Fm-3m", "share_of_atoms": 0.545, "formation_energy_eV_per_atom": -0.099, "structure_is_by_analogy": true}, {"formula": "Ni3Ga7", "space_group": "R-3m", "share_of_atoms": 0.303, "formation_energy_eV_per_atom": -0.337, "structure_is_from": "our own calculations"}, {"formula": "Ga", "share_of_atoms": 0.151}], "energy_above_that_mixture_meV_per_atom": 112}, "notes_on_the_results": {"notes": ["The CuGa₂ in the mixture lies 21 meV per atom below a measured form, which is in space group P4/mmm (COD 1524302).", "No lower state came from starting with parallel or opposed spins."]}, "run_times": {"relaxation_and_ground_state": ["The learned potential PET-OMat, first guess at the structure, which DFT may not use (11 atoms): 10 s on 4 vCPUs (Intel Xeon).", "r²SCAN single point, 3 runs (11 atoms): from 11 s (200 k-points, light settings) to 38 s (192 k-points, light settings) on 4 vCPUs (Intel Xeon), summing to 77 s.", "r²SCAN single point, 7 runs: from 6 s (11 atoms, 192 k-points, spin-polarised, light settings) to 24 s (22 atoms, 100 k-points, spin-polarised, light settings) on 16 vCPUs (AMD EPYC), summing to 1.8 min.", "r²SCAN relaxation, 2 runs (11 atoms): 45 s (225 k-points, 11 steps) and 50 s (630 k-points, 8 steps) on 16 vCPUs (Intel Xeon).", "r²SCAN single point with band energies (11 atoms, 280 k-points, bands at 348 k-points): 13 s on 16 vCPUs (AMD EPYC).", "Together these used 64 vCPU-minutes."]}}